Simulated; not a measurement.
{"formula": "MgCo2", "space_group": "P6_3/mmc", "property": "band gap", "method": {"name": "HSE06, without phonons or spin–orbit coupling", "program": "dft", "known_error": "In our tests HSE06 closed several narrow gaps, of up to 0.3 eV, and an optical one of 0.75 eV. A zero can also be false where the real crystal has a lower symmetry."}, "notes": ["The remaining notes are on the crystal's structure and ground state.", "A crystal with this formula and space group has been made, but this one began from another, predicted structure, and needn't have the same arrangement of atoms.", "r²SCAN puts the magnetic metals Cr, Fe and Co too low in energy beside many of their compounds, so one that has been made can seem unstable, most of all where that element is among its competing phases.", "r²SCAN can give a metal moments that are too large, or that the real one lacks, and can choose the wrong order."], "structure": {"cell": {"a": 4.821, "c": 15.735}, "sites": [["Mg", "4e", 0, 0, 0.0936], ["Mg", "4f", "1/3", "2/3", 0.1561], ["Co", "4f", "1/3", "2/3", 0.6281], ["Co", "6g", 0.5, 0, 0], ["Co", "6h", 0.8376, 0.6752, 0.25]], "relaxed_in": "r²SCAN", "starting_structure": "a calculated one from the Alexandria database"}, "values": {"band_gap_eV": 0.0}, "ground_state": {"method": "r²SCAN", "program": "dft", "energy_above_hull_meV_per_atom": 18, "band_gap_eV": 0.0, "magnetic_order": "ferromagnetic"}, "notes_on_the_results": {"notes": ["Neither spin has a gap at the Fermi level in HSE06."]}, "run_times": {"this_property": ["HSE06 single point with band energies (24 atoms, 72 k-points, bands at 6 k-points, spin-polarised): 3.8 min on 32 vCPUs (Intel Xeon).", "HSE06 single point (24 atoms, 72 k-points, spin-polarised): 5.2 min on 16 vCPUs (Intel Xeon).", "Together these used 3.4 vCPU-hours."]}}